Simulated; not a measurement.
{"series": "Selective deposition: H₂ [hydrogen] on what each precursor leaves on methylated amorphous SiO₂ (a model of SiOCH), with 2.8 Si–CH₃ and 1.4 OH per nm²", "what_changes": "the precursor", "about": "These values are gathered from the members' own records, and the series may have further members that aren't given here. A pair of members is compared in the methods that have both. The methods disagree on it if two put it in opposite orders, each by more than any stated margin, and it's otherwise too close to tell if one is within that margin. Signs are counted likewise. A percentage is null where the mean size is within the margin. Agreement between methods doesn't show that they're right.", "quantities": [{"quantity": "the whole molecule's adsorption energy, in eV", "methods_and_checks": ["Plane-wave PAW DFT on slabs in the DFT code. Learned potentials proposed the structures, r²SCAN+rVV10 converged them, and any other method is a single point on those. Energies have no zero-point terms. The fastest of the searched reactions is taken for each member, by transition-state theory at 250 °C and 10 Pa, so its sort can change along the series. No rate can exceed the gas's collisions with a site. A star marks what is bound to the surface, and an amorphous face is one small patch, whose sites may not be typical. A product can fall back until its by-product leaves, or until a further step uses it up, which is assumed to take a second. An H atom that splits off an arriving molecule on a metal is assumed not to return. This method's transition states missed our check against measurements: r²SCAN+rVV10 put 18 of 19, mostly of small molecules on silicon and metals, lower against the gas than experiments do, and was off by 0.38 eV on average (76% of their mean size, or 3.7 decades in a rate at 250 °C), and rev-vdW-DF2 by 0.30 eV (59%). A second check judged r²SCAN+rVV10's mean errors by pass marks that we fixed beforehand. Its measurements are mostly of small molecules, and its desorptions mostly of weakly bound ones, near 200 K. The 55 free-energy barriers to desorption from metals were 22% off, mostly too high, which passes, but is no better than guessing one value for all (rev-vdW-DF2 was 30% off, mostly too low, and misses). Without Au and Ag r²SCAN+rVV10's error is 32%, which would miss. The 31 on bare oxides and graphite were 18% off, which passes (rev-vdW-DF2 was 29% off, and misses). The 20 prefactors of desorption were 1.5 decades off, mostly too high, which only just passes, but is no better than guessing one value for all. The 16 free-energy barriers to a first reaction on metals were 26% off, mostly too low, which misses (rev-vdW-DF2 was 26% off, mostly too low, and misses). The 14 free-energy barriers to a layer's decomposition on metals were 51% off, mostly too high, which misses, and is no better than guessing one value for all (rev-vdW-DF2 was 50% off, and misses). The worst was four times too high, in a perfect layer that left its fragments no free site, and 3 more layers gave no value. The 10 chances that a precursor reacts at a collision were 4.2 decades off, too high in 8, which misses, and is no better than guessing one value for all (rev-vdW-DF2 was 4.0 decades off, too high in 8, and misses). About half of those references are our estimates from the dose that saturates a face, whereas the calculation is for its best site. The 12 chances that H₂ or CH₄ reacts at a collision with a metal were 1.6 decades off, too high in 12, which passes (rev-vdW-DF2 was 1.0 decades off, too high in 10, and passes). The 43 full layers' densities were 27% off, which misses. On metals the outcome was right for 42 of 43 molecules that react on heating, and 18 of 27 that leave whole, which misses. Another 5 of its slowest cases hadn't ended. No rate was checked for a precursor of Mo, Ru or Hf, on a native oxide, or for any precursor on a layer. These are calculated steps on ideal slabs, and no forecast of whether or where a film grows, even where the methods agree. A rule that we built on such steps called 22 of 50 published cases of selective deposition rightly (44%), where always saying “no selectivity” gets 25."], "members": [{"member": "CoCp(CO)₂ [dicarbonyl(cyclopentadienyl)cobalt]", "note": "The fragment is taken as given. By r²SCAN+rVV10 at 250 °C and 10 Pa it forms at 10^-11.7 s⁻¹ for each site.", "r²SCAN+rVV10": -0.22, "rev-vdW-DF2": -0.12, "optB88-vdW": -0.12, "HSE06-D3(BJ)": -0.21, "ωB97M-V": -0.3}, {"member": "CoCp₂ [bis(cyclopentadienyl)cobalt]", "note": "The fragment is taken as given. By r²SCAN+rVV10 at 250 °C and 10 Pa it forms at 10^-5.5 s⁻¹ for each site. That first reaction has doubts of its own.", "r²SCAN+rVV10": -0.33, "optB88-vdW": -0.64, "HSE06-D3(BJ)": 0.18, "ωB97M-V": 0.21}, {"member": "Mo(CO)₆ [hexacarbonylmolybdenum]", "note": "The fragment is taken as given. By r²SCAN+rVV10 at 250 °C and 10 Pa it forms at 10^-7.6 s⁻¹ for each site.", "r²SCAN+rVV10": -0.08, "rev-vdW-DF2": -0.1, "optB88-vdW": -0.15, "HSE06-D3(BJ)": -0.12, "ωB97M-V": -0.11}, {"member": "Mo(C₆H₆)₂ [bis(benzene)molybdenum]", "note": "The fragment is taken as given. By r²SCAN+rVV10 at 250 °C and 10 Pa it forms at 10^-7.2 s⁻¹ for each site, and falls back at 10^2.9 s⁻¹.", "r²SCAN+rVV10": -0.06, "rev-vdW-DF2": -0.07, "optB88-vdW": -0.09, "HSE06-D3(BJ)": -0.08, "ωB97M-V": -0.08}, {"member": "Mo(MeCp)(CO)₂(NO) [dicarbonyl(methylcyclopentadienyl)(nitrosyl)molybdenum]", "note": "The fragment is taken as given. By r²SCAN+rVV10 at 250 °C and 10 Pa it forms at 10^-7.0 s⁻¹ for each site.", "r²SCAN+rVV10": -0.05, "rev-vdW-DF2": -0.01, "optB88-vdW": 0.0, "HSE06-D3(BJ)": -0.04, "ωB97M-V": -0.06}, {"member": "Mo(NMe₂)₄ [tetrakis(dimethylamido)molybdenum]", "note": "The bound molecule has a bond far longer than in the gas (H–H, by 28%), so it's only loosely called whole. The fragment is taken as given. By r²SCAN+rVV10 at 250 °C and 10 Pa it forms at 10^4.1 s⁻¹ for each site. That first reaction has doubts of its own.", "r²SCAN+rVV10": -0.27, "rev-vdW-DF2": -0.21, "optB88-vdW": -0.21, "HSE06-D3(BJ)": -0.03, "ωB97M-V": 0.02}, {"member": "Mo(NtBu)₂(NMe₂)₂ [bis(tert-butylimido)bis(dimethylamido)molybdenum]", "note": "D3's coefficients for Mo switch near these structures, by a step of about 0.09 eV for each such atom, so HSE06-D3(BJ)'s values are less sure. The fragment is taken as given. By r²SCAN+rVV10 at 250 °C and 10 Pa it forms at 10^3.9 s⁻¹ for each site.", "r²SCAN+rVV10": -0.07, "rev-vdW-DF2": -0.06, "optB88-vdW": -0.08, "HSE06-D3(BJ)": -0.08, "ωB97M-V": -0.09}, {"member": "Mo(PhEt)₂ [bis(ethylbenzene)molybdenum]", "note": "The fragment is taken as given. By r²SCAN+rVV10 at 250 °C and 10 Pa it forms at 10^-7.6 s⁻¹ for each site, and falls back at 10^3.4 s⁻¹. That first reaction has doubts of its own.", "r²SCAN+rVV10": -0.08, "rev-vdW-DF2": -0.08, "optB88-vdW": -0.1, "HSE06-D3(BJ)": -0.09, "ωB97M-V": -0.09}, {"member": "Mo(cht)(CO)₃ [tricarbonyl(cycloheptatriene)molybdenum]", "note": "D3's coefficients for Mo switch near these structures, by a step of about 0.10 eV for each such atom, so HSE06-D3(BJ)'s values are less sure. The fragment is taken as given. By r²SCAN+rVV10 at 250 °C and 10 Pa it forms at 10^-2.8 s⁻¹ for each site, and falls back at 10^7.0 s⁻¹. That first reaction has doubts of its own.", "r²SCAN+rVV10": -0.07, "rev-vdW-DF2": -0.08, "optB88-vdW": -0.1, "HSE06-D3(BJ)": -0.09, "ωB97M-V": -0.08}, {"member": "MoCl₅ [molybdenum pentachloride]", "note": "The fragment is taken as given. By r²SCAN+rVV10 at 250 °C and 10 Pa it forms at 10^0.8 s⁻¹ for each site.", "r²SCAN+rVV10": -0.03, "rev-vdW-DF2": -0.03, "optB88-vdW": -0.04, "HSE06-D3(BJ)": -0.05}, {"member": "MoCp₂H₂ [bis(cyclopentadienyl)dihydridomolybdenum]", "note": "The fragment is taken as given. By r²SCAN+rVV10 at 250 °C and 10 Pa it forms at 10^-11.2 s⁻¹ for each site.", "r²SCAN+rVV10": -0.3, "rev-vdW-DF2": -0.23, "optB88-vdW": -0.24, "HSE06-D3(BJ)": -0.27, "ωB97M-V": -0.24}, {"member": "MoF₆ [molybdenum hexafluoride]", "note": "The fragment is taken as given. By r²SCAN+rVV10 at 250 °C and 10 Pa it forms at 10^-3.1 s⁻¹ for each site.", "r²SCAN+rVV10": -0.08, "rev-vdW-DF2": -0.11, "optB88-vdW": -0.15, "HSE06-D3(BJ)": -0.12, "ωB97M-V": -0.1}, {"member": "MoOCl₄ [tetrachlorooxomolybdenum]", "note": "The fragment is taken as given. By r²SCAN+rVV10 at 250 °C and 10 Pa it forms at 10^0.6 s⁻¹ for each site.", "r²SCAN+rVV10": -0.07, "rev-vdW-DF2": -0.08, "optB88-vdW": -0.11, "HSE06-D3(BJ)": -0.1, "ωB97M-V": -0.09}, {"member": "MoOF₄ [tetrafluorooxomolybdenum]", "note": "The fragment is taken as given. By r²SCAN+rVV10 at 250 °C and 10 Pa it forms at 10^0.1 s⁻¹ for each site.", "r²SCAN+rVV10": -0.11, "rev-vdW-DF2": -0.11, "optB88-vdW": -0.11, "HSE06-D3(BJ)": -0.11, "ωB97M-V": -0.11}, {"member": "MoO₂Br₂ [dibromodioxomolybdenum]", "note": "The fragment is taken as given. By r²SCAN+rVV10 at 250 °C and 10 Pa it forms at 10^-2.4 s⁻¹ for each site.", "r²SCAN+rVV10": -0.04, "rev-vdW-DF2": -0.06, "optB88-vdW": -0.09, "HSE06-D3(BJ)": -0.08, "ωB97M-V": -0.07}, {"member": "Ru(C₆H₆)(chd) [(benzene)(1,3-cyclohexadiene)ruthenium]", "note": "The fragment is taken as given. By r²SCAN+rVV10 at 250 °C and 10 Pa it forms at 10^-5.1 s⁻¹ for each site, and falls back at 10^4.5 s⁻¹.", "r²SCAN+rVV10": -0.07, "rev-vdW-DF2": -0.07, "optB88-vdW": -0.1, "HSE06-D3(BJ)": -0.08, "ωB97M-V": -0.09}, {"member": "Ru(PhEt)(Et-chd) [(1-ethyl-1,4-cyclohexadiene)(ethylbenzene)ruthenium]", "note": "The fragment is taken as given. By r²SCAN+rVV10 at 250 °C and 10 Pa it forms at 10^-8.0 s⁻¹ for each site, and falls back at 10^2.9 s⁻¹.", "r²SCAN+rVV10": -0.05, "rev-vdW-DF2": -0.06, "optB88-vdW": -0.09, "HSE06-D3(BJ)": -0.07, "ωB97M-V": -0.06}, {"member": "Ru(acac)₂(CO)₂ [bis(acetylacetonato)dicarbonylruthenium]", "note": "The fragment is taken as given. By r²SCAN+rVV10 at 250 °C and 10 Pa it forms at 10^-6.6 s⁻¹ for each site.", "r²SCAN+rVV10": -0.54, "rev-vdW-DF2": -0.41, "optB88-vdW": -0.37, "HSE06-D3(BJ)": -0.39, "ωB97M-V": -0.53}, {"member": "Ru(chd)(CO)₃ [tricarbonyl(1,3-cyclohexadiene)ruthenium]", "note": "The fragment is taken as given. By r²SCAN+rVV10 at 250 °C and 10 Pa it forms at 10^-10.9 s⁻¹ for each site.", "r²SCAN+rVV10": -0.08, "rev-vdW-DF2": -0.09, "optB88-vdW": -0.12, "HSE06-D3(BJ)": -0.1, "ωB97M-V": -0.1}, {"member": "Ru(cymene)(chd) [(1,3-cyclohexadiene)(p-cymene)ruthenium]", "note": "The fragment is taken as given. By r²SCAN+rVV10 at 250 °C and 10 Pa it forms at 10^-4.1 s⁻¹ for each site, and falls back at 10^6.8 s⁻¹.", "r²SCAN+rVV10": -0.08, "rev-vdW-DF2": -0.08, "optB88-vdW": -0.11, "HSE06-D3(BJ)": -0.09, "ωB97M-V": -0.1}, {"member": "Ru(dmbd)(CO)₃ [tricarbonyl(2,3-dimethylbutadiene)ruthenium]", "note": "The fragment is taken as given. By r²SCAN+rVV10 at 250 °C and 10 Pa it forms at 10^-7.8 s⁻¹ for each site, and falls back at 10^1.6 s⁻¹.", "r²SCAN+rVV10": -0.07, "rev-vdW-DF2": -0.08, "optB88-vdW": -0.1, "HSE06-D3(BJ)": -0.08, "ωB97M-V": -0.08}, {"member": "Ru(dmpd)₂ [bis(2,4-dimethylpentadienyl)ruthenium]", "note": "The fragment is taken as given. By r²SCAN+rVV10 at 250 °C and 10 Pa it forms at 10^-5.3 s⁻¹ for each site. That first reaction has doubts of its own.", "r²SCAN+rVV10": -0.54, "rev-vdW-DF2": -0.43, "optB88-vdW": -0.51, "HSE06-D3(BJ)": -0.54, "ωB97M-V": -0.59}, {"member": "Ru(tmm)(CO)₃ [tricarbonyl(trimethylenemethane)ruthenium]", "note": "The fragment is taken as given. By r²SCAN+rVV10 at 250 °C and 10 Pa it forms at 10^-5.6 s⁻¹ for each site, and falls back at 10^0.4 s⁻¹. That first reaction has doubts of its own.", "r²SCAN+rVV10": -0.07, "rev-vdW-DF2": -0.09, "optB88-vdW": -0.09, "HSE06-D3(BJ)": -0.07, "ωB97M-V": -0.04}, {"member": "RuCpEt(CO)₂ [dicarbonyl(cyclopentadienyl)(ethyl)ruthenium]", "note": "The bound molecule has a bond far longer than in the gas (H–H, by 24%), so it's only loosely called whole. The fragment is taken as given. By r²SCAN+rVV10 at 250 °C and 10 Pa it forms at 10^-8.1 s⁻¹ for each site.", "r²SCAN+rVV10": -0.07, "rev-vdW-DF2": 0.06, "optB88-vdW": 0.08, "HSE06-D3(BJ)": -0.09, "ωB97M-V": -0.33}, {"member": "RuCp₂ [bis(cyclopentadienyl)ruthenium]", "note": "The fragment is taken as given. By r²SCAN+rVV10 at 250 °C and 10 Pa it forms at 10^-15.1 s⁻¹ for each site.", "r²SCAN+rVV10": -0.5, "rev-vdW-DF2": -0.4, "optB88-vdW": -0.35, "HSE06-D3(BJ)": -0.51}, {"member": "RuO₄ [ruthenium tetroxide]", "note": "D3's coefficients for Ru switch near these structures, by a step of about 0.08 eV for each such atom, so HSE06-D3(BJ)'s values are less sure. The fragment is taken as given. By r²SCAN+rVV10 at 250 °C and 10 Pa it forms at 10^-7.2 s⁻¹ for each site, and falls back at 10^-6.3 s⁻¹.", "r²SCAN+rVV10": -0.08, "rev-vdW-DF2": -0.06, "optB88-vdW": -0.08, "HSE06-D3(BJ)": -0.09, "ωB97M-V": -0.08}, {"member": "WCl₅ [tungsten pentachloride]", "note": "The fragment is taken as given. By r²SCAN+rVV10 at 250 °C and 10 Pa it forms at 10^1.8 s⁻¹ for each site.", "r²SCAN+rVV10": -0.03, "rev-vdW-DF2": -0.03, "optB88-vdW": -0.04, "HSE06-D3(BJ)": -0.04}, {"member": "WF₆ [tungsten hexafluoride]", "note": "The fragment is taken as given. By r²SCAN+rVV10 at 250 °C and 10 Pa it forms at 10^-3.6 s⁻¹ for each site.", "r²SCAN+rVV10": -0.08, "rev-vdW-DF2": -0.1, "optB88-vdW": -0.14, "HSE06-D3(BJ)": -0.11, "ωB97M-V": -0.1}]}, {"quantity": "the energy of the fastest reaction's top, from the reactants, in eV"}, {"quantity": "the fastest reaction's barrier from the bound molecule, in eV"}, {"quantity": "the fastest reaction's effective free-energy barrier G at 250 °C and 10 Pa, in eV, such that its rate for a site is (kT/h) exp(−G/kT)", "methods_and_checks": ["Plane-wave PAW DFT on slabs in the DFT code. Learned potentials proposed the structures, r²SCAN+rVV10 converged them, and any other method is a single point on those. Energies have no zero-point terms. The fastest of the searched reactions is taken for each member, by transition-state theory at 250 °C and 10 Pa, so its sort can change along the series. No rate can exceed the gas's collisions with a site. A star marks what is bound to the surface, and an amorphous face is one small patch, whose sites may not be typical. A product can fall back until its by-product leaves, or until a further step uses it up, which is assumed to take a second. An H atom that splits off an arriving molecule on a metal is assumed not to return. This method's transition states missed our check against measurements: r²SCAN+rVV10 put 18 of 19, mostly of small molecules on silicon and metals, lower against the gas than experiments do, and was off by 0.38 eV on average (76% of their mean size, or 3.7 decades in a rate at 250 °C), and rev-vdW-DF2 by 0.30 eV (59%). A second check judged r²SCAN+rVV10's mean errors by pass marks that we fixed beforehand. Its measurements are mostly of small molecules, and its desorptions mostly of weakly bound ones, near 200 K. The 55 free-energy barriers to desorption from metals were 22% off, mostly too high, which passes, but is no better than guessing one value for all (rev-vdW-DF2 was 30% off, mostly too low, and misses). Without Au and Ag r²SCAN+rVV10's error is 32%, which would miss. The 31 on bare oxides and graphite were 18% off, which passes (rev-vdW-DF2 was 29% off, and misses). The 20 prefactors of desorption were 1.5 decades off, mostly too high, which only just passes, but is no better than guessing one value for all. The 16 free-energy barriers to a first reaction on metals were 26% off, mostly too low, which misses (rev-vdW-DF2 was 26% off, mostly too low, and misses). The 14 free-energy barriers to a layer's decomposition on metals were 51% off, mostly too high, which misses, and is no better than guessing one value for all (rev-vdW-DF2 was 50% off, and misses). The worst was four times too high, in a perfect layer that left its fragments no free site, and 3 more layers gave no value. The 10 chances that a precursor reacts at a collision were 4.2 decades off, too high in 8, which misses, and is no better than guessing one value for all (rev-vdW-DF2 was 4.0 decades off, too high in 8, and misses). About half of those references are our estimates from the dose that saturates a face, whereas the calculation is for its best site. The 12 chances that H₂ or CH₄ reacts at a collision with a metal were 1.6 decades off, too high in 12, which passes (rev-vdW-DF2 was 1.0 decades off, too high in 10, and passes). The 43 full layers' densities were 27% off, which misses. On metals the outcome was right for 42 of 43 molecules that react on heating, and 18 of 27 that leave whole, which misses. Another 5 of its slowest cases hadn't ended. No rate was checked for a precursor of Mo, Ru or Hf, on a native oxide, or for any precursor on a layer. These are calculated steps on ideal slabs, and no forecast of whether or where a film grows, even where the methods agree. A rule that we built on such steps called 22 of 50 published cases of selective deposition rightly (44%), where always saying “no selectivity” gets 25."], "members": [{"member": "CoCp₂ [bis(cyclopentadienyl)cobalt]", "note": "Co(C₅H₅)* + H₂ → CoH* + CpH. The total spin changes on its way, and that crossing wasn't calculated. In r²SCAN+rVV10 its products lie 1.72 eV above that top, which can matter more to its rate. In r²SCAN+rVV10 that rate is 10^-13.0 s⁻¹. The fragment is taken as given. By r²SCAN+rVV10 at 250 °C and 10 Pa it forms at 10^-5.5 s⁻¹ for each site. That first reaction has doubts of its own.", "r²SCAN+rVV10": 2.71, "rev-vdW-DF2": 2.51, "optB88-vdW": 2.57, "HSE06-D3(BJ)": 2.49, "ωB97M-V": 2.56}, {"member": "Mo(CO)₆ [hexacarbonylmolybdenum]", "note": "Mo(CO)₅* + H₂ → Mo(CO)₅(H₂), which leaves the face. In r²SCAN+rVV10 that rate is 10^-0.3 s⁻¹. The fragment is taken as given. By r²SCAN+rVV10 at 250 °C and 10 Pa it forms at 10^-7.6 s⁻¹ for each site.", "r²SCAN+rVV10": 1.38, "rev-vdW-DF2": 1.35, "optB88-vdW": 1.34, "HSE06-D3(BJ)": 1.34, "ωB97M-V": 1.36}, {"member": "Mo(C₆H₆)₂ [bis(benzene)molybdenum]", "note": "Mo(C₆H₆)(C₆H₆·H)* + H₂ → Mo(C₆H₆·H)(H₂)* + C₆H₆, with the co-reactant's H–H bond parted. In r²SCAN+rVV10 that rate is 10^-4.0 s⁻¹. The fragment is taken as given. By r²SCAN+rVV10 at 250 °C and 10 Pa it forms at 10^-7.2 s⁻¹ for each site, and falls back at 10^2.9 s⁻¹.", "r²SCAN+rVV10": 1.77, "rev-vdW-DF2": 1.78, "optB88-vdW": 1.74, "HSE06-D3(BJ)": 1.8, "ωB97M-V": 1.89}, {"member": "Mo(MeCp)(CO)₂(NO) [dicarbonyl(methylcyclopentadienyl)(nitrosyl)molybdenum]", "note": "Mo(CO)₂(NO)* + H₂ → Mo(CO)(NO)(H₂)* + CO. Another reaction is quicker, but mostly turns back (Mo(CO)₂(NO)* + H₂ → MoH(CO)₂(NO)* + H*, with that H on an atom that held the fragment). In r²SCAN+rVV10 that rate is 10^-15.0 s⁻¹. The fragment is taken as given. By r²SCAN+rVV10 at 250 °C and 10 Pa it forms at 10^-7.0 s⁻¹ for each site.", "r²SCAN+rVV10": 2.91, "rev-vdW-DF2": 2.93, "optB88-vdW": 2.89, "HSE06-D3(BJ)": 2.83, "ωB97M-V": 2.52}, {"member": "Mo(NMe₂)₄ [tetrakis(dimethylamido)molybdenum]", "note": "Mo(NMe₂)₃* + H₂ → MoH(NMe₂)₂* + HNMe₂. In r²SCAN+rVV10 that rate is 10^-7.3 s⁻¹. The bound molecule has a bond far longer than in the gas (H–H, by 28%), so it's only loosely called whole. The fragment is taken as given. By r²SCAN+rVV10 at 250 °C and 10 Pa it forms at 10^4.1 s⁻¹ for each site. That first reaction has doubts of its own.", "r²SCAN+rVV10": 2.11, "rev-vdW-DF2": 2.21, "optB88-vdW": 2.24, "HSE06-D3(BJ)": 2.21, "ωB97M-V": 2.19}, {"member": "Mo(NtBu)₂(NMe₂)₂ [bis(tert-butylimido)bis(dimethylamido)molybdenum]", "note": "Mo(NtBu)₂(NMe₂)* + H₂ → MoH(NtBu)₂* + HNMe₂. In r²SCAN+rVV10 that rate is 10^-9.6 s⁻¹. D3's coefficients for Mo switch near these structures, by a step of about 0.09 eV for each such atom, so HSE06-D3(BJ)'s values are less sure. The fragment is taken as given. By r²SCAN+rVV10 at 250 °C and 10 Pa it forms at 10^3.9 s⁻¹ for each site.", "r²SCAN+rVV10": 2.35, "rev-vdW-DF2": 2.43, "optB88-vdW": 2.43, "HSE06-D3(BJ)": 2.39, "ωB97M-V": 2.47}, {"member": "Mo(PhEt)₂ [bis(ethylbenzene)molybdenum]", "note": "Mo(PhEt)(PhEt·H)* + H₂ → MoH(PhEt)* + PhEt·H₂. In r²SCAN+rVV10 its products lie 0.31 eV above that top, which can matter more to its rate. In r²SCAN+rVV10 that rate is 10^-5.8 s⁻¹. The fragment is taken as given. By r²SCAN+rVV10 at 250 °C and 10 Pa it forms at 10^-7.6 s⁻¹ for each site, and falls back at 10^3.4 s⁻¹. That first reaction has doubts of its own.", "r²SCAN+rVV10": 1.96, "rev-vdW-DF2": 1.98, "optB88-vdW": 2.02, "HSE06-D3(BJ)": 2.01, "ωB97M-V": 2.27}, {"member": "Mo(cht)(CO)₃ [tricarbonyl(cycloheptatriene)molybdenum]", "note": "Mo(CO)₃(cht·H)* + H₂ → Mo(CO)₂(cht·H)(H₂)* + CO. Its top has no imaginary vibration among the atoms that were moved, so it's very flat, or needs more of the face to move. In r²SCAN+rVV10 that rate is 10^-4.1 s⁻¹. D3's coefficients for Mo switch near these structures, by a step of about 0.10 eV for each such atom, so HSE06-D3(BJ)'s values are less sure. The fragment is taken as given. By r²SCAN+rVV10 at 250 °C and 10 Pa it forms at 10^-2.8 s⁻¹ for each site, and falls back at 10^7.0 s⁻¹. That first reaction has doubts of its own.", "r²SCAN+rVV10": 1.78, "rev-vdW-DF2": 1.77, "optB88-vdW": 1.8, "HSE06-D3(BJ)": 1.61, "ωB97M-V": 1.46}, {"member": "MoCl₅ [molybdenum pentachloride]", "note": "MoCl₄* + H₂ → MoHCl₃* + HCl. Its top is no saddle, but a structure on the way that stands in for one, so it's rough. In r²SCAN+rVV10 that rate is 10^-5.0 s⁻¹. The fragment is taken as given. By r²SCAN+rVV10 at 250 °C and 10 Pa it forms at 10^0.8 s⁻¹ for each site.", "r²SCAN+rVV10": 1.87, "rev-vdW-DF2": 1.91, "optB88-vdW": 1.93, "HSE06-D3(BJ)": 1.69}, {"member": "MoCp₂H₂ [bis(cyclopentadienyl)dihydridomolybdenum]", "note": "MoH₂(C₅H₅)* + H₂ → MoH₃* + CpH. Its saddle is DFT's version of a proposed path's top, and wasn't joined to the reactants and the product, so a higher one may lie on the way. In r²SCAN+rVV10 its products lie 2.40 eV above that top, which can matter more to its rate. In r²SCAN+rVV10 that rate is 10^-19.8 s⁻¹. The fragment is taken as given. By r²SCAN+rVV10 at 250 °C and 10 Pa it forms at 10^-11.2 s⁻¹ for each site.", "r²SCAN+rVV10": 3.41, "rev-vdW-DF2": 3.71, "optB88-vdW": 3.72, "HSE06-D3(BJ)": 3.35, "ωB97M-V": 3.56}, {"member": "MoF₆ [molybdenum hexafluoride]", "note": "MoF₅* + H₂ → MoHF₄* + HF. In r²SCAN+rVV10 that rate is 10^-12.6 s⁻¹. The fragment is taken as given. By r²SCAN+rVV10 at 250 °C and 10 Pa it forms at 10^-3.1 s⁻¹ for each site.", "r²SCAN+rVV10": 2.66, "rev-vdW-DF2": 2.68, "optB88-vdW": 2.74, "HSE06-D3(BJ)": 2.68, "ωB97M-V": 2.75}, {"member": "MoOCl₄ [tetrachlorooxomolybdenum]", "note": "MoOCl₃* + H₂ → MoHOCl₂* + HCl. In r²SCAN+rVV10 that rate is 10^-8.7 s⁻¹. The fragment is taken as given. By r²SCAN+rVV10 at 250 °C and 10 Pa it forms at 10^0.6 s⁻¹ for each site.", "r²SCAN+rVV10": 2.25, "rev-vdW-DF2": 2.26, "optB88-vdW": 2.32, "HSE06-D3(BJ)": 2.24, "ωB97M-V": 2.35}, {"member": "MoOF₄ [tetrafluorooxomolybdenum]", "note": "MoOF₃* + H₂ → MoHOF₂* + HF. In r²SCAN+rVV10 that rate is 10^-11.6 s⁻¹. The fragment is taken as given. By r²SCAN+rVV10 at 250 °C and 10 Pa it forms at 10^0.1 s⁻¹ for each site.", "r²SCAN+rVV10": 2.56, "rev-vdW-DF2": 2.56, "optB88-vdW": 2.61, "HSE06-D3(BJ)": 2.64, "ωB97M-V": 2.66}, {"member": "MoO₂Br₂ [dibromodioxomolybdenum]", "note": "MoO₂Br* + H₂ → MoHO₂* + HBr. In r²SCAN+rVV10 that rate is 10^-11.4 s⁻¹. The fragment is taken as given. By r²SCAN+rVV10 at 250 °C and 10 Pa it forms at 10^-2.4 s⁻¹ for each site.", "r²SCAN+rVV10": 2.54, "rev-vdW-DF2": 2.53, "optB88-vdW": 2.57, "HSE06-D3(BJ)": 2.52, "ωB97M-V": 2.6}, {"member": "Ru(C₆H₆)(chd) [(benzene)(1,3-cyclohexadiene)ruthenium]", "note": "Ru(C₆H₆)(chd·H)* + H₂ → Ru(chd·H)(H₂)* + C₆H₆, with further changes of bonds. Bonds other than its own changed too, and the energies include that. In r²SCAN+rVV10 that rate is 10^-6.7 s⁻¹. The fragment is taken as given. By r²SCAN+rVV10 at 250 °C and 10 Pa it forms at 10^-5.1 s⁻¹ for each site, and falls back at 10^4.5 s⁻¹.", "r²SCAN+rVV10": 2.05, "rev-vdW-DF2": 2.06, "optB88-vdW": 2.0, "HSE06-D3(BJ)": 1.94, "ωB97M-V": 2.04}, {"member": "Ru(PhEt)(Et-chd) [(1-ethyl-1,4-cyclohexadiene)(ethylbenzene)ruthenium]", "note": "Ru(PhEt)(Et-chd·H)* + H₂ → Ru(Et-chd·H)(H₂)* + PhEt, with further changes of bonds. Its top has no imaginary vibration among the atoms that were moved, so it's very flat, or needs more of the face to move. Its saddle is very loose, or another motion's. Bonds other than its own changed too, and the energies include that. Where a top has no imaginary vibration, its softest one is taken as the reaction's. In r²SCAN+rVV10 that rate is 10^-8.2 s⁻¹. The fragment is taken as given. By r²SCAN+rVV10 at 250 °C and 10 Pa it forms at 10^-8.0 s⁻¹ for each site, and falls back at 10^2.9 s⁻¹.", "r²SCAN+rVV10": 2.2, "rev-vdW-DF2": 2.3, "optB88-vdW": 2.18, "HSE06-D3(BJ)": 2.14, "ωB97M-V": 2.3}, {"member": "Ru(acac)₂(CO)₂ [bis(acetylacetonato)dicarbonylruthenium]", "note": "Ru(acac)(CO)₂* + H₂ → RuH(CO)₂* + Hacac. In r²SCAN+rVV10 its products lie 0.42 eV above that top, which can matter more to its rate. In r²SCAN+rVV10 that rate is 10^-1.2 s⁻¹. The fragment is taken as given. By r²SCAN+rVV10 at 250 °C and 10 Pa it forms at 10^-6.6 s⁻¹ for each site.", "r²SCAN+rVV10": 1.47, "rev-vdW-DF2": 1.55, "optB88-vdW": 1.66, "HSE06-D3(BJ)": 1.6, "ωB97M-V": 1.6}, {"member": "Ru(chd)(CO)₃ [tricarbonyl(1,3-cyclohexadiene)ruthenium]", "note": "Ru(chd)(CO)₂* + H₂ → Ru(chd)(CO)₂(H₂), which leaves the face. In r²SCAN+rVV10 that rate is 10^1.6 s⁻¹. The fragment is taken as given. By r²SCAN+rVV10 at 250 °C and 10 Pa it forms at 10^-10.9 s⁻¹ for each site.", "r²SCAN+rVV10": 1.19, "rev-vdW-DF2": 1.15, "optB88-vdW": 1.15, "HSE06-D3(BJ)": 1.16, "ωB97M-V": 1.22}, {"member": "Ru(cymene)(chd) [(1,3-cyclohexadiene)(p-cymene)ruthenium]", "note": "Ru(cymene)(chd·H)* + H₂ → RuH(cymene)* + chd·H₂. A stretch of its way has no located saddle, and a higher one may lie there. In r²SCAN+rVV10 that rate is 10^-2.9 s⁻¹. The fragment is taken as given. By r²SCAN+rVV10 at 250 °C and 10 Pa it forms at 10^-4.1 s⁻¹ for each site, and falls back at 10^6.8 s⁻¹.", "rev-vdW-DF2": 1.64, "optB88-vdW": 1.63, "HSE06-D3(BJ)": 1.49, "ωB97M-V": 1.7}, {"member": "Ru(dmbd)(CO)₃ [tricarbonyl(2,3-dimethylbutadiene)ruthenium]", "note": "Ru(CO)₃(dmbd·H)* + H₂ → RuH(CO)₃* + dmbd·H₂. A stretch of its way has no located saddle, and a higher one may lie there. In r²SCAN+rVV10 that rate is 10^-5.9 s⁻¹. The fragment is taken as given. By r²SCAN+rVV10 at 250 °C and 10 Pa it forms at 10^-7.8 s⁻¹ for each site, and falls back at 10^1.6 s⁻¹.", "r²SCAN+rVV10": 1.97, "rev-vdW-DF2": 1.97, "optB88-vdW": 1.97, "HSE06-D3(BJ)": 1.82, "ωB97M-V": 1.98}, {"member": "Ru(dmpd)₂ [bis(2,4-dimethylpentadienyl)ruthenium]", "note": "Ru(dmpd)* + H₂ → RuH* + Hdmpd. The total spin changes on its way, and that crossing wasn't calculated. In r²SCAN+rVV10 its products lie 3.36 eV above that top, which can matter more to its rate. No value is given, since a reaction is crossed far faster than any lasts, so that the rate would rest on what happens next. The fragment is taken as given. By r²SCAN+rVV10 at 250 °C and 10 Pa it forms at 10^-5.3 s⁻¹ for each site. That first reaction has doubts of its own."}, {"member": "Ru(tmm)(CO)₃ [tricarbonyl(trimethylenemethane)ruthenium]", "note": "Ru(CO)₃(tmm·H)* + H₂ → RuH(CO)₃* + tmm·H₂. In r²SCAN+rVV10 that rate is 10^-8.1 s⁻¹. The fragment is taken as given. By r²SCAN+rVV10 at 250 °C and 10 Pa it forms at 10^-5.6 s⁻¹ for each site, and falls back at 10^0.4 s⁻¹. That first reaction has doubts of its own.", "r²SCAN+rVV10": 2.2, "rev-vdW-DF2": 2.19, "optB88-vdW": 2.18, "HSE06-D3(BJ)": 2.18, "ωB97M-V": 2.47}, {"member": "RuCpEt(CO)₂ [dicarbonyl(cyclopentadienyl)(ethyl)ruthenium]", "note": "RuEt(CO)₂* + H₂ → RuH(CO)₂* + C₂H₆. In r²SCAN+rVV10 that rate is 10^1.5 s⁻¹. The bound molecule has a bond far longer than in the gas (H–H, by 24%), so it's only loosely called whole. The fragment is taken as given. By r²SCAN+rVV10 at 250 °C and 10 Pa it forms at 10^-8.1 s⁻¹ for each site.", "r²SCAN+rVV10": 1.19, "optB88-vdW": 1.34, "HSE06-D3(BJ)": 1.22, "ωB97M-V": 0.98}, {"member": "RuCp₂ [bis(cyclopentadienyl)ruthenium]", "note": "Ru(C₅H₅)* + H₂ → RuH* + CpH. Another proposed path, which might be lower, came to nothing in DFT. The total spin changes on its way, and that crossing wasn't calculated. In r²SCAN+rVV10 its products lie 1.95 eV above that top, which can matter more to its rate. Another reaction is quicker, but mostly turns back (Ru(C₅H₅)* + H₂ → RuH(C₅H₅)* + H*, with that H on an atom that held the fragment). No value is given, since a reaction is crossed far faster than any lasts, so that the rate would rest on what happens next. The fragment is taken as given. By r²SCAN+rVV10 at 250 °C and 10 Pa it forms at 10^-15.1 s⁻¹ for each site."}, {"member": "RuO₄ [ruthenium tetroxide]", "note": "RuO₂(OH)(μ-O)* + H₂ → RuHO(OH)₂(μ-O)*. In r²SCAN+rVV10 that rate is 10^-7.9 s⁻¹. D3's coefficients for Ru switch near these structures, by a step of about 0.08 eV for each such atom, so HSE06-D3(BJ)'s values are less sure. The fragment is taken as given. By r²SCAN+rVV10 at 250 °C and 10 Pa it forms at 10^-7.2 s⁻¹ for each site, and falls back at 10^-6.3 s⁻¹.", "r²SCAN+rVV10": 2.17, "rev-vdW-DF2": 2.22, "optB88-vdW": 2.27, "HSE06-D3(BJ)": 2.29, "ωB97M-V": 2.37}, {"member": "WCl₅ [tungsten pentachloride]", "note": "WCl₄* + H₂ → WHCl₃* + HCl. In r²SCAN+rVV10 that rate is 10^-6.6 s⁻¹. The fragment is taken as given. By r²SCAN+rVV10 at 250 °C and 10 Pa it forms at 10^1.8 s⁻¹ for each site.", "r²SCAN+rVV10": 2.04, "rev-vdW-DF2": 2.1, "optB88-vdW": 2.14, "HSE06-D3(BJ)": 2.03}, {"member": "WF₆ [tungsten hexafluoride]", "note": "WF₅* + H₂ → WHF₄* + HF. In r²SCAN+rVV10 that rate is 10^-14.5 s⁻¹. The fragment is taken as given. By r²SCAN+rVV10 at 250 °C and 10 Pa it forms at 10^-3.6 s⁻¹ for each site.", "r²SCAN+rVV10": 2.86, "rev-vdW-DF2": 2.89, "optB88-vdW": 2.93, "HSE06-D3(BJ)": 2.88, "ωB97M-V": 2.96}]}]}